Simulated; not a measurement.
{"formula": "NaAuS3", "space_group": "C2/c", "property": "refractive index and optical absorption", "method": {"name": "r²SCAN by independent particles, moved to HSE06's gap, without excitons, local fields, phonons or spin–orbit coupling", "program": "dft", "known_error": "In our tests on 54 crystals with direct gaps over 1.2 eV, it missed the refractive index measured below the gap by 3% on average, while Abbe numbers were about a quarter too high, and absorption near the edge was often only half the measured."}, "notes": ["Local fields, which are strong in a molecule or a molecular ion, would lower the index most along its bonds, and can halve the birefringence. If p, d or f levels of Au form a band edge, spin–orbit coupling mixes them, which can brighten a weak or forbidden transition, though not one that parity forbids.", "The onsets share the error of HSE06's gap. In our tests on 150 semiconductors to which it gave 1 to 4 eV, HSE06 missed the measured gap by 0.3 eV on average, and was up to about 1 eV too narrow in ionic ones.", "Coordinates of k are in the reciprocal axes of the conventional cell.", "The remaining notes are on the crystal's structure and ground state.", "The gap in r²SCAN is typically 20 to 30% too narrow, by our tests."], "structure": {"cell": {"a": 6.567, "b": 10.694, "c": 6.92, "beta": 95.12}, "sites": [["Na", "4e", 0, 0.14, 0.25], ["Au", "4e", 0, 0.4229, 0.25], ["S", "4e", 0, 0.8035, 0.25], ["S", "8f", 0.2098, 0.08, 0.9108]], "relaxed_in": "r²SCAN", "starting_structure": "a calculated one from the Open Quantum Materials Database"}, "values": {"refractive_index_at_long_wavelengths": 2.32, "electronic_permittivity": 5.4, "refractive_index_at_589_nm": 2.5, "refractive_index_at_589_nm_by_polarisation": {"along b": 2.21, "at 9° from c": 2.34, "nearly perpendicular to the bc plane": 2.89}, "birefringence_at_long_wavelengths": 0.546, "birefringence_at_589_nm": 0.684, "abbe_number": null, "onset_of_direct_absorption_at_1_per_μm_eV": 2.77, "onset_above_band_gap_eV": 0.44, "onset_of_direct_absorption_at_10_per_μm_eV": 3.26, "direct_absorption_at_589_nm_per_μm": 0, "efficiency_of_an_ideal_solar_cell_0.5_μm_thick_by_direct_absorption_percent": 6.2}, "ground_state": {"method": "r²SCAN", "program": "dft", "energy_above_hull_meV_per_atom": 80, "magnetic_order": "none"}, "notes_on_the_results": {"notes": ["Every transition is moved up by 0.64 eV, which makes the least direct gap 2.73 eV, as in HSE06. The band gap in HSE06 is 2.33 eV, and without phonons nothing is absorbed between the two.", "The transition across r²SCAN's least direct gap, at a point near k = (0.53, 0, −0.2), is forbidden or nearly so: its Kane energy 2|p|²/m is under 0.01 eV. The first transition at that point whose mean Kane energy is 1 eV or more lies 0.94 eV higher.", "The polarisations' onsets lie close together: their spread, from where one reaches 1 per μm to where all do, is 0.02 eV.", "Up to 10 eV, the mean ε₂, smoothed by 0.1 eV, has peaks of 5.8 at 4.1 eV, 7.0 at 5.0 eV, 5.7 at 7.0 eV and 5.2 at 8.6 eV.", "The mean index rises by 0.1817 from 656 to 486 nm, for an Abbe number of 8.2, which doesn't count, since the crystal absorbs at or near those wavelengths.", "Sunlight (AM1.5G) offers 8.5 mA/cm² above the band gap of 2.33 eV, of which a film 500 nm thick on a mirror, with no reflection at its front, absorbs 3.4 by direct transitions. With only the radiative loss of a perfect absorber with that gap, a film's efficiency would be 6.2%. With so indirect a gap a real film also absorbs with a phonon's help, as silicon does, and could be far more efficient."]}, "run_times": {"this_property": ["HSE06 single point with band energies (10 atoms, 45 k-points, bands at 8 k-points): 17 s on 16 vCPUs (Intel Xeon).", "r²SCAN single point with independent-particle optics (10 atoms, 72 k-points, 36-point k-mesh for the optics, 91 bands, k·p interpolation between the k-points): 54 s on 4 vCPUs (Intel Xeon).", "r²SCAN single point with independent-particle optics (10 atoms, 72 k-points, 1 k-point for the optics, 18 empty bands): 54 s on 4 vCPUs (Intel Xeon).", "Together these used 12 vCPU-minutes."]}}